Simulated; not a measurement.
{"formula": "BaLa4Mg5", "space_group": "P4/mmm", "property": "plasma frequency and Fermi velocity", "method": {"name": "r²SCAN", "program": "The DFT code and BoltzTraP2 26.3.1", "known_error": "In our tests on 28 metals, its plasma frequencies missed the measured ones by 13% in the median and were mostly too high, most of all in the magnets Fe and FeSn, at 1.7 and 2.6 times the measured."}, "notes": ["BoltzTraP2 interpolated the bands from 180 irreducible k-points. The sums over the Fermi surface are at 300 K, without spin–orbit coupling. The plasma frequency is Drude's, unscreened. All electrons are taken to have one mean free path λ, which isn't calculated. Correlations that make electrons heavier are left out.", "These are the figures of the magnetic order that is given, and can change much with that order."], "caution": "The crystal's structure or ground state is in some doubt; see the notes after the results.", "structure": {"cell": {"a": 4.031, "c": 20.526}, "sites": [["Ba", "1a", 0, 0, 0], ["La", "2g", 0, 0, 0.215], ["La", "2g", 0, 0, 0.4043], ["Mg", "1d", 0.5, 0.5, 0.5], ["Mg", "2h", 0.5, 0.5, 0.1204], ["Mg", "2h", 0.5, 0.5, 0.309]], "relaxed_in": "r²SCAN", "starting_structure": "a calculated one from the Alexandria database"}, "values": {"plasma_frequency_eV": 2.88, "rms_fermi_velocity_1e5_m_per_s": 3.39, "resistivity_times_mean_free_path_1e-16_ohm_m2": 23.4, "lowest_plasma_frequency_eV": 2.79, "highest_plasma_frequency_eV": 2.93, "resistivity_times_mean_free_path_along_best_axis_1e-16_ohm_m2": 21.4, "resistivity_times_mean_free_path_along_worst_axis_1e-16_ohm_m2": 28.8, "spin_polarisation_of_current_percent": 0}, "ground_state": {"method": "r²SCAN", "program": "dft", "energy_above_hull_meV_per_atom": 16, "magnetic_order": "ferrimagnetic", "kind_of_order_is_decided_in_this_method": false}, "notes_on_the_results": {"notes": ["The plasma frequency is 2.93 eV in the ab plane and 2.79 along c, with a root mean square of 2.88.", "The resistivity times λ is 21.4 × 10⁻¹⁶ Ω m² in the ab plane and 28.8 along c, with a harmonic mean of 23.4.", "The mean plasma frequency is 2.04 eV for the majority spin and 2.03 eV for the minority spin, which add in squares. In these sums the two spins have 0.56 and 0.36 states per eV and atom, with root-mean-square velocities of 3.07 and 3.84 × 10⁵ m/s. With one relaxation time, the current's spin polarisation is 0%.", "The remaining notes are on the crystal's structure and ground state.", "The magnetic order is undecided, since the lowest states are too close to rank with confidence. DFT often gives a metal weak moments that the real one lacks, so this one's may not be real."]}, "run_times": {"this_property": ["r²SCAN single point with band energies, 5 runs (10 atoms, 288 k-points, spin-polarised): from 30 s (bands at 40 k-points) to 76 s (bands at 320 k-points) on 16 vCPUs (AMD EPYC), summing to 4.5 min.", "BoltzTraP2, band interpolation and Boltzmann transport, 3 runs (10 atoms): from 7 s (20 bands, 84 irreducible k-points) to 8 s (22 bands, 180 irreducible k-points) on 4 vCPUs (AMD EPYC), summing to 23 s.", "Together these used 73 vCPU-minutes."]}}